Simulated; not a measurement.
{"property": "capture of carriers at a defect's level", "host": "β-Si₃N₄", "formula": "Si3N4", "space_group": "P6_3/m", "defect": "C on a site of N next to an interstitial O", "symbol": "C_N–O_i", "level": "(+1/0)", "lies_on": "site 2 of N's 2 kinds (3 Si at a mean 1.74 Å in the crystal)", "method": "Every value is calculated by DFT, and not measured, in our plane-wave PAW DFT code. Each is under its method's name: the screened hybrid HSE06; DD-r²SCAN, which is r²SCAN with a share of 1/ε∞ = 0.248 of unscreened exact exchange; the middle-range hybrid HISS; or plain r²SCAN, whose gap is too narrow. The cell has 168 sites, on r²SCAN's lattice, with one mean-value k-point and smooth cutoffs centred on 510 eV (HSE06 and HISS) and 540 eV (DD-r²SCAN and r²SCAN). Each charge's start came from a search of many sites, shapes and spins in r²SCAN and HSE06, on an earlier build. HSE06 relaxed those starts. To find two states that a downhill path joins, one charge's structure is then given the other charge and relaxed. Each method relaxed both states at those spins, and followed each along the line through the minima, with closed shells kept unpolarised. Lower electronic states were searched for at both minima's structures, and not at the other points. The points take a looser SCF tolerance than the default, which moved a test's energy by under 0.2 meV. Where the carrier leaves its orbital on the defect, the difference of the two curves is extended as a straight line. Levels have Kumagai and Oba's correction (Phys. Rev. B 89, 195205), and count from that method's own band edges. The ions beyond the cell are added, as a second vibration that a point charge displaces, to the relaxation energies, Huang–Rhys factors, light, barriers and cross-sections. Cross-sections follow Alkauskas, Yan and Van de Walle (Phys. Rev. B 90, 075202), on each method's anharmonic curves. All take HSE06's electron–phonon coupling with the bands within 26 meV of the edge, uncorrected for the cell's charge, and a point charge's Sommerfeld factor at HSE06's harmonic mean mass. That analysis is by our own code. There is no spin–orbit coupling, dispersion term, vibrational entropy or narrowing of the gap by vibrations.", "lab_check": {"result": "This kind missed most of the marks that were set before it was compared with measurements. Only its levels passed. The figures are HSE06's, mostly for Si, Ge and GaN, and no gate oxide or silicon nitride was checked.", "levels": "Passed in HSE06 and DD-r²SCAN, and missed in the other two. 55 of 57 were found, and missed by 0.13 eV on average (10% of the gap), and by up to 0.67. DD-r²SCAN's missed by 0.13, HISS's by 0.18 and r²SCAN's by 0.28. Differences within a host missed by 0.14 eV, which is 90% of their mean size, though those over 0.2 eV had the right sign in 93% of pairs. The only three in oxides (Ga₂O₃ and ZnO) were all about 0.4 eV too shallow (34 to 71% of their depth). HSE06's gaps of GaN and AlN are 8% too narrow, and the other hybrids' 5 to 16% too wide. Oxides' gaps may be further off.", "relaxation_energies": "Missed. 20 were too large by 0.17 eV on average (53% of the measured mean), as an offset and not a factor, and the other hybrids' were larger still. In GaN about 0.07 eV of that comes from how the measured ones are defined. Changes within a host were good to 28%, and those over 0.1 eV had the right sign in 96% of pairs. Ten phonon energies were 37% too low, largely as they leave out the ions beyond the cell.", "light": "Missed. All 16 energies were too low, by 0.45 eV on average (17%; DD-r²SCAN's missed by 12% and HISS's by 11%) and by up to 1.3 in ZnO, though changes over 0.2 eV within a host all had the right sign. Ten widths in GaN were within 11% on average, but their order was unreliable.", "cross_sections": "Missed badly. 30 of 44 got a value. The 16 that release under three times their relaxation energy were off by a median factor of 10, and by up to 10⁵. The other 14 were off by a median factor of about 6,000, and by up to 10¹⁰ or more, nearly all too low, as were all 7 at attractive centres.", "barriers": "Missed. The cross-sections' own had a value for only 11, which missed by 0.02 eV on average, or as much as their size. Of the 16 classical barriers on the curves, 8 were under 0.1 eV, and the rest were 0.12 to 2.3 eV. So a high barrier or a small cross-section here doesn't show that the real capture is slow."}, "known_error": "A random sample, of 69 levels of 25 defects, was repeated in HSE06 in a cell about twice as large, at one k-point. In gaps over 2 eV the levels moved by 0.3% of the gap on average, the relaxation energies by 1.5% of their mean and the barriers by 5% of theirs. In narrower gaps those were 1.3%, 7% and 27%, the last mostly in a few cases. Cross-sections typically moved under twofold, but at worst by over 10⁵ (in Ge). By the later, fuller set of those repeats, about one in nine distances between the minima, and one in seven Huang–Rhys factors, moved by 10% or more. Searching 26 crossings in all coordinates changed their barriers by about 20% of their mean, and lowered 5 by over 0.1 eV. In a small cell, VASP's HSE06 repeated 172 sums of the two relaxation energies to 0.3% of their mean in the wider gaps, and to 0.5% in the narrower. In one more it ended in another electronic state, and was 55% higher. A barrier that rests on an extended curve is rough. Searching 61 defects again, with three times the random moves, found a lower state at 7 of their 183 stable charges (4%).", "definitions": "Q is the mass-weighted distance along the straight line from the higher charge's minimum (x = 0) to the lower's (x = 1). A charge's relaxation energy is its energy at the other's structure above its own minimum. Its phonon energy is from the cell's curvature along Q about that minimum, and its Huang–Rhys factor counts the phonons in its relaxation. A barrier on the curves is the least classical energy at which the two states meet, with the carrier at its band's edge. Tunnelling or a crossing off the line can make a real activation energy far lower, and a repulsive centre's field adds to it. Marcus's is (released − λ)²/4λ, for the mean relaxation energy λ, where the two are within twofold. A capture is inverted if it releases more than the final charge's relaxation energy. Light's energies are vertical ones, between the level and that band's edge. They're given where they lie in the gap and both charges keep the carrier on the defect, and don't show that it glows. A width is at half height, for a Gaussian. It takes one vibration along the line for all those in the cell, and so is narrower than they would give wherever soft and stiff ones both take part. A cross-section is for direct capture by many phonons alone, into one final structure, and is the coefficient over √(3kT/m), with the density-of-states mass. It leaves out capture through excited or hydrogen-like states, other vibrations, Auger capture and light, so a real one can be far larger. The carrier is taken to be in its band, though many oxides trap holes by themselves. A host's atom between the sites, with an empty site beside it, has sometimes just swung aside by about 1 Å, with its bonds whole. A small v is a vacancy.", "notes_with_values_in_HSE06_unless_they_name_another_method": ["Some of these results are doubtful; see the notes after them."], "band_gap_eV": {"HSE06": 5.77, "DD-r²SCAN": 6.95, "HISS": 6.62, "r²SCAN": 4.99}, "level_above_valence_band_eV": {"HSE06": 0.53, "DD-r²SCAN": 1.14, "HISS": 1.24, "r²SCAN": -0.18}, "distance_between_the_minima_u½Å": {"HSE06": 6.12, "DD-r²SCAN": 9.43, "HISS": 9.34, "r²SCAN": 5.71}, "longest_move_of_an_atom_Å": {"HSE06": 1.19, "DD-r²SCAN": 2.12, "HISS": 2.09, "r²SCAN": 1.09}, "part_of_each_relaxation_energy_from_ions_beyond_the_cell_eV": 0.21, "states": [{"charge": 1, "net_spin_μB": 0, "structure_in_HSE06": "One O lies 0.90 Å from a 3-fold site of N, with 1 C at 1.26 Å and 1 Si at 1.65 Å. One C lies 0.52 Å from a 3-fold site of N, with 1 O at 1.26 Å and 2 Si at 1.85 to 1.87 Å. Those two atoms are 1.26 Å apart.", "relaxation_is_a_rough_one_from_an_extended_curve_in": "HSE06", "relaxation_energy_eV": {"HSE06": 1.63, "DD-r²SCAN": 2.06, "HISS": 2.37, "r²SCAN": 0.74}, "phonon_energy_meV": {"HSE06": 62, "DD-r²SCAN": 92, "HISS": 93, "r²SCAN": 60}, "Huang_Rhys_factor": {"HSE06": 24.0, "DD-r²SCAN": 22.0, "HISS": 25.0, "r²SCAN": 11.0}}, {"charge": 0, "net_spin_μB": 1, "structure_in_HSE06": "One O lies between the sites, with 1 C at 1.36 Å, 4 Si at 2.39 to 2.54 Å and 6 N at 2.61 to 2.95 Å. One C lies 0.34 Å from a 3-fold site of N, with 1 O at 1.36 Å and 3 Si at 1.85 to 1.89 Å. Those two atoms are 1.36 Å apart.", "relaxation_energy_eV": {"HSE06": 1.86, "DD-r²SCAN": 1.77, "HISS": 1.7, "r²SCAN": 1.84}, "phonon_energy_meV": {"HSE06": 61, "DD-r²SCAN": 77, "HISS": 78, "r²SCAN": 59}, "Huang_Rhys_factor": {"HSE06": 29.0, "DD-r²SCAN": 22.0, "HISS": 21.0, "r²SCAN": 29.0}}], "electron_capture": {"reaction": "C_N–O_i(+1) + e⁻ → C_N–O_i(0)", "centre": "attractive", "energy_released_eV": {"HSE06": 5.24, "DD-r²SCAN": 5.81, "HISS": 5.38, "r²SCAN": 5.17}, "barrier_rests_on_an_extended_curve_in": "DD-r²SCAN", "barrier_on_the_curves_eV": {"HSE06": "not found, as the level stops moving", "DD-r²SCAN": "over 2.5", "HISS": "not found, as too few points count", "r²SCAN": "not found, as the level stops moving"}, "Marcus's_barrier_eV": {"HSE06": 1.75, "DD-r²SCAN": 1.98, "HISS": 1.38}, "emitted_light_eV": {"HSE06": 3.37, "DD-r²SCAN": 4.04, "HISS": 3.68, "r²SCAN": 3.33}, "no_cross_section": "No usable electron–phonon coupling was obtained."}, "hole_capture": {"reaction": "C_N–O_i(0) + h⁺ → C_N–O_i(+1)", "centre": "neutral", "energy_released_eV": {"HSE06": 0.53, "DD-r²SCAN": 1.14, "HISS": 1.24, "r²SCAN": -0.18}, "barrier_rests_on_an_extended_curve_in": "r²SCAN", "Marcus's_barrier_eV": {"HSE06": 0.21, "DD-r²SCAN": 0.08, "HISS": 0.08}, "absorbed_light_that_frees_the_carrier_eV": {"HSE06": 2.39, "DD-r²SCAN": 2.92, "HISS": 2.94, "r²SCAN": 1.66}, "no_cross_section": "No usable electron–phonon coupling was obtained."}, "agreement_between_methods": {"the_level_lies": {"in the gap's lower half": "HSE06, DD-r²SCAN and HISS", "outside the gap": "r²SCAN"}, "the_electron's_capture_is": {"inverted": "HSE06, DD-r²SCAN, HISS and r²SCAN"}, "the_hole's_capture_is": {"not inverted": "HSE06, DD-r²SCAN, HISS and r²SCAN"}, "range_of_λ_among_the_hybrids_as_percent_of_its_mean": 15}, "atoms_in_HSE06": {"orbital_that_takes_the_carrier": "By Löwdin's projections at x = 0.5 and one k-point, which can make like atoms differ, it has 35% on C1 (mostly p), 31% on O1 (mostly p), 12% on Si1 (mostly p) and 6% on N5 (mostly p), and 1% on the half of the atoms that is furthest from the defect.", "bonds_and_near_distances_that_change_most_Å_from_+1_to_0": ["Si1–O1 1.652 → 2.532", "Si1–C1 2.628 → 1.889", "O1–C1 1.263 → 1.362", "N1–Si1 1.688 → 1.723", "N4–Si4 1.753 → 1.720", "Si2–N3 1.678 → 1.711"], "columns": "atom | place at x = 0, in Å from the defect's middle | move to x = 1, in Å | moments at x = 0 and 1, in μB | Bader charges likewise", "nearest_atoms": ["O1 | 0.31 0.28 -0.47 | 1.02 -0.25 0.56 | 0.00 0.62 | -1.43 -0.85", "C1 | -0.31 -0.28 0.47 | 0.29 0.31 -0.39 | 0.00 0.13 | -0.32 -1.41", "Si1 | -0.29 1.24 -1.67 | -0.09 -0.15 0.23 | 0.00 0.06 | 3.21 3.11", "Si2 | -0.26 -2.10 0.14 | 0.06 0.29 -0.06 | 0.00 0.01 | 3.13 3.12", "Si3 | -0.43 1.05 1.78 | 0.05 0.04 -0.18 | 0.00 0.06 | 3.14 3.11", "N1 | 1.03 2.27 -1.50 | -0.04 -0.14 0.09 | 0.00 0.01 | -2.39 -2.38", "N2 | 0.67 -2.21 1.61 | -0.04 -0.01 -0.05 | 0.00 0.00 | -2.30 -2.38", "N3 | -1.90 -2.48 0.08 | 0.08 0.10 0.00 | 0.00 0.00 | -2.40 -2.40", "N4 | 0.98 2.03 1.55 | 0.00 0.11 0.03 | 0.00 0.01 | -2.37 -2.38", "N5 | -1.74 2.07 -1.37 | -0.05 0.00 -0.01 | 0.00 0.01 | -2.39 -2.39", "Si4 | 1.81 2.54 3.00 | 0.01 0.03 0.01 | 0.00 0.00 | 3.19 3.19"]}, "curves_in_HSE06": {"columns": "x | Q in u½Å | the cell's energy in eV above its own minimum, of C_N–O_i(+1) | of C_N–O_i(0). Brackets mark a point that the curve leaves out, as one charge's electrons are changing their state there or before it, and a dash one that wasn't obtained.", "points": ["-0.35 | -2.15 | 2.574 | 3.640", "-0.26 | -1.57 | 1.391 | 2.614", "-0.17 | -1.04 | 0.606 | 1.979", "-0.09 | -0.57 | 0.177 | 1.682", "0.00 | 0.00 | 0.000 | 1.656", "0.10 | 0.61 | 0.175 | 1.982", "0.20 | 1.22 | 0.595 | 2.534", "0.30 | 1.84 | 1.071 | 3.065", "0.40 | 2.45 | 1.422 | 3.241", "0.50 | 3.06 | 1.558 | 2.888", "0.60 | 3.67 | 1.502 | 2.179", "0.70 | 4.28 | 1.362 | 1.365", "0.80 | 4.89 | 1.251 | 0.650", "0.90 | 5.51 | 1.223 | 0.170", "1.00 | 6.12 | (1.345) | 0.000", "1.09 | 6.68 | (1.644) | 0.147", "1.28 | 7.86 | (2.951) | 1.389", "1.39 | 8.53 | – | 2.534"]}, "host_crystal": {"primitive_cell_Å": ["0.0000 0.0000 -2.9061", "3.8027 -6.5865 0.0000", "-7.6055 0.0000 0.0000"], "supercell_matrix": [[0, 2, 1], [0, 1, -1], [-4, -1, 0]], "nearest_image_Å": 13.2, "means_over_directions_in_r²SCAN": {"optical_permittivity": 4.02, "static_permittivity": 7.75, "mean_longitudinal_optical_phonon_meV": 130}, "masses_of_one_band_and_valley_in_HSE06": {"electron": {"density_of_states": 0.71, "harmonic_mean": 0.47}, "hole": {"density_of_states": 1.0, "harmonic_mean": 0.96}}}, "notes_on_the_results": {"notes_with_values_in_HSE06_unless_they_name_another_method": ["This C_N–O_i(+1) lies 0.75 eV above the lowest that was found at that charge, which lies on site 1 of N's 2 kinds (3 Si at a mean 1.73 Å in the crystal). The level between the two charges' lowest states, which needs a change of site, is at 1.28 eV from the valence band's edge.", "At the other charge's structure C_N–O_i(+1) has a lower electronic state than the one whose values are given: by 0.75 eV in DD-r²SCAN (net spin 2 μB), 0.66 eV in HISS (net spin 2 μB) and 0.41 eV in r²SCAN (net spin 2 μB).", "In HSE06 and r²SCAN the level stops moving along the line before it reaches the conduction band. An excited state, which an extended curve may follow, or other motions could still take it there, so this doesn't show that electrons are captured slowly.", "In HSE06, DD-r²SCAN, HISS and r²SCAN a curve has a hump between the minima, so the straight line is a poor path, and its barriers, phonon energies and cross-sections may be far off.", "In DD-r²SCAN and HISS an atom ended over 0.25 Å from its start, so the values are for another structure than HSE06's.", "In DD-r²SCAN and HISS the carrier changes its orbital on the defect between the minima. The curves keep to one orbital, so barriers beyond that change are less sure.", "In r²SCAN the level lies outside the gap, so one of the two charges would give up its carrier to a band.", "In r²SCAN the relaxation energy of C_N–O_i(+1) is from a calculated point that the curves leave out, where the carrier has partly spread. The extended curve passes above it, at 1.71 eV, since the spreading lowers that point and the extension can overshoot, so the hole's barrier is rough.", "In r²SCAN the curves leave out one or more points at or between the minima, from where the energy or slope breaks from their trend, so barriers beyond that are less sure."]}, "run_times": ["HSE06 relaxation and search for lower electronic states in our DFT code, 4 runs (169 atoms): 22 to 28 s each on one H100.", "HSE06 in our DFT code: both charges' relaxations, the points of both curves, and the searches for lower electronic states (169 atoms): 318 s on one H100.", "HSE06 relaxation of the perfect supercell, and band edges in the primitive cell, in our DFT code (168 atoms): 12 s on one H200.", "DD-r²SCAN in our DFT code: both charges' relaxations, the points of both curves, and the searches for lower electronic states (169 atoms): 411 s on one H100.", "DD-r²SCAN relaxation of the perfect supercell, and band edges in the primitive cell, in our DFT code (168 atoms): 16 s on one H200.", "HISS in our DFT code: both charges' relaxations, the points of both curves, and the searches for lower electronic states (169 atoms): 334 s on one H100.", "HISS relaxation of the perfect supercell, and band edges in the primitive cell, in our DFT code (168 atoms): 27 s on one H200.", "r²SCAN in our DFT code: both charges' relaxations, the points of both curves, and the searches for lower electronic states (169 atoms): 1,034 s on 32 vCPUs (AMD EPYC 9755).", "r²SCAN relaxation of the perfect supercell, and band edges in the primitive cell, in our DFT code (168 atoms): 9 s on 32 vCPUs (AMD EPYC)."]}